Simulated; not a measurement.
{"formula": "Ag6SiO4(SO4)", "space_group": "I4_1/amd", "property": "core-level binding energy in X-ray photoemission", "of": {"line": "S 2p3/2"}, "method": {"name": "HSE06 without the valence electrons' spin–orbit coupling, with a core electron taken out of one atom in a supercell of 64 atoms, and the valence electrons relaxed (ΔSCF)", "program": "dft", "known_error": "In our tests without moments, this calculation in HSE06 missed 25 measured lines of B to Ti by 0.45 eV on average, mostly on the low side."}, "notes": ["Counted from the valence band's top, an energy tells as much of that top as of the atom's charge, and a spectrum that is counted from the Fermi level would lie higher.", "The energies are the calculation's own, with no measured line to set their scale. In the supercell, the DFT code's search for a lower state of the electrons was off. Satellites, vibrations and surfaces are left out.", "The remaining notes are on the crystal's structure and ground state.", "r²SCAN puts Cu's and Ag's filled d levels too high, so such a compound's gap is typically 0.8 to 1.5 eV too narrow, and can close."], "caution": "Some of these results are doubtful; see the notes after them.", "structure": {"origin_choice": 2, "cell": {"a": 6.934, "c": 18.055}, "sites": [["Ag", "8e", 0, 0.25, 0.1095], ["Ag", "16f", 0.2067, 0, 0], ["Si", "4a", 0, 0.75, 0.125], ["S", "4b", 0, 0.25, 0.375], ["O", "16h", 0, 0.0543, 0.8237], ["O", "16h", 0, 0.0749, 0.4224]], "relaxed_in": "r²SCAN", "starting_structure": "a measured one from the Crystallography Open Database"}, "values": {"binding_energy_from_the_valence_band_top_eV": null, "counted_from": "the valence band's top"}, "ground_state": {"method": "r²SCAN", "program": "dft", "energy_above_hull_meV_per_atom": 0, "magnetic_order": "none"}, "notes_on_the_results": {"notes": ["The hole leaves the supercell charged, and the permittivity with which that is corrected for couldn't be calculated. So the energies are too low, by up to about 1.5 eV in a supercell of the usual size, and aren't counted as this crystal's values. The range over the sites needs no such correction.", "These are the figures that aren't counted. S 166.53 eV. The same calculation in plain r²SCAN gives 169.12 eV. Part of that difference is the core's own, and alike in all of the element's crystals."]}, "run_times": {"this_property": ["HSE06 single point (32 atoms, 32 k-points): 51 s on 16 vCPUs (AMD EPYC).", "HSE06 ΔSCF core-level binding energy from a ground state and a spin-polarised core-hole run (64 atoms, 16 k-points): 36 min on 32 vCPUs (AMD EPYC).", "r²SCAN single point (32 atoms, 32 k-points): 17 s on 4 vCPUs (AMD EPYC).", "r²SCAN ΔSCF core-level binding energy from a ground state and a spin-polarised core-hole run (64 atoms, 16 k-points): 2.3 min on 16 vCPUs (AMD EPYC).", "Together these used 20 vCPU-hours."]}}